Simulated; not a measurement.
{"formula": "Hf4Cu2AsP", "space_group": "Pm", "property": "electric field gradients and quadrupole couplings", "method": {"name": "r²SCAN", "program": "dft", "known_error": "In our tests on 74 crystals, 83 quadrupole couplings of various elements lay typically 10% from the measured ones, and within 25% four times in five, though small ones can be far off."}, "notes": ["The gradients are for atoms at rest. Vzz is the tensor's principal value of largest size. A coupling is the size of eQVzz/h, for the isotope's tabulated quadrupole moment Q (Stone, IAEA, INDC(NDS)-0833, 2021). A site's number counts its element's sites in the structure's order.", "Spin–orbit coupling is left out, which can move the gradients at and beside Hf. In our tests it moved some heavy elements' by next to nothing, and Bi's in Bi₂Se₃ by over half."], "caution": "Some of these results are doubtful; see the notes after them.", "values": {"sites": {"Hf1": {"Vzz_1e21_V_per_m2": 6.34, "asymmetry": 0.53, "isotope": "177Hf", "quadrupole_coupling_size_MHz": 516, "highest_NQR_line_MHz": 107}, "Hf2": {"Vzz_1e21_V_per_m2": 8.21, "asymmetry": 0.3, "isotope": "177Hf", "quadrupole_coupling_size_MHz": 669, "highest_NQR_line_MHz": 142}, "Hf3": {"Vzz_1e21_V_per_m2": 7.27, "asymmetry": 0.6, "isotope": "177Hf", "quadrupole_coupling_size_MHz": 593, "highest_NQR_line_MHz": 122}, "Hf4": {"Vzz_1e21_V_per_m2": -5.46, "asymmetry": 0.87, "isotope": "177Hf", "quadrupole_coupling_size_MHz": 445, "highest_NQR_line_MHz": 87.6}, "Cu1": {"Vzz_1e21_V_per_m2": 3.94, "asymmetry": 0.76, "Vzz_axis": "along b", "isotope": "63Cu", "quadrupole_coupling_size_MHz": 21.0, "highest_NQR_line_MHz": 11.5}, "Cu2": {"Vzz_1e21_V_per_m2": 3.35, "asymmetry": 0.87, "Vzz_axis": "along b", "isotope": "63Cu", "quadrupole_coupling_size_MHz": 17.8, "highest_NQR_line_MHz": 9.98}, "As": {"Vzz_1e21_V_per_m2": 3.23, "asymmetry": 0.13, "isotope": "75As", "quadrupole_coupling_size_MHz": 24.3, "highest_NQR_line_MHz": 12.2}, "P": {"Vzz_1e21_V_per_m2": 1.34, "asymmetry": 0.5}}}, "structure": {"cell": {"a": 5.255, "b": 3.633, "c": 7.542, "beta": 110.27}, "sites": [["Hf", "1a", 0, 0, 0], ["Hf", "1a", 0.497, 0, 0.4892], ["Hf", "1b", 0.0513, 0.5, 0.635], ["Hf", "1b", 0.5592, 0.5, 0.1475], ["Cu", "1a", 0.9205, 0, 0.3537], ["Cu", "1b", 0.6491, 0.5, 0.7771], ["As", "1a", 0.4126, 0, 0.8584], ["P", "1b", 0.1407, 0.5, 0.2774]], "relaxed_in": "r²SCAN", "starting_structure": "a calculated one from the Open Quantum Materials Database"}, "ground_state": {"method": "r²SCAN", "program": "dft", "energy_above_hull_meV_per_atom": 4, "magnetic_order": "none"}, "notes_on_the_results": {"notes": ["By Löwdin's projections, Cu1's d orbitals hold 9.59 electrons, and dxy + dx²−y² − (dxz + dyz)/2 − dz² is 0.00, with z along the axis of Vzz; Cu2's d orbitals hold 9.61 electrons, and dxy + dx²−y² − (dxz + dyz)/2 − dz² is −0.01, with z along the axis of Vzz. These counts move charge from anions to cations, so they compare only between sites with like neighbours, and to about 0.03 electron. A positive imbalance makes Vzz more positive, but uneven p orbitals, which aren't counted, often outweigh it.", "At Hf1, Hf2, Hf3, Hf4, As and P, a coarser mesh of k-points may change the gradient by up to a quarter, or by 0.04 × 10²¹ V/m² where it is small.", "Where the asymmetry is near 1, Vzz's sign and axis say little."]}, "run_times": {"this_property": ["r²SCAN single point with electric field gradients, 2 runs (8 atoms): 58 s (1,350 k-points) and 2.3 min (3,024 k-points) on 16 vCPUs (AMD EPYC).", "r²SCAN single point (8 atoms, 630 k-points): 35 s on 16 vCPUs (AMD EPYC).", "Together these used 62 vCPU-minutes."]}}